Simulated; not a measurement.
{"molecule": "HfI(NMe2)2", "what": "The cross section and rate for the ionisation of bis(dimethylamido)iodohafnium by electrons, with its polarisability, in the gas", "formula": "C4H12HfIN2", "ligands": {"NMe2": "dimethylamido"}, "about": "Each species is calculated as one molecule in vacuum, in its lowest form found. Molecules are chosen to fill series, and some have never been made.", "series": ["The ions of Hf(NMe2)2X, in the gas", "The ions of HfI₃₋ₙ(NMe2)ₙ, in the gas", "The ions of HfI(NMe2)ₙ, in the gas"], "method": {"structure": "The lowest form found of the neutral, a doublet, from starts that the learned potential OrbMol-v2 proposed. It was relaxed in ωB97X-D3(BJ), in PySCF.", "cross_section": "The binary-encounter-Bethe (BEB) model of Kim and Rudd (Phys. Rev. A 50, 3954), a formula with no fitted constant, on the binding and kinetic energies of Hartree–Fock orbitals from PySCF 2.15.1. Those are in def2-TZVP. The level with the largest share (100%) of the orbital that ωB97X-D3(BJ)'s ion lacks is moved to ωB97M-V's vertical ionisation energy, as is any that lies above that, and the others keep Hartree–Fock's energies, which are often too deep. The rates depend strongly on those levels, so they're rougher than the peak. It's the total over all the ions that a collision gives, but leaves out excitation followed by autoionisation. Orbitals of like energies are listed together. Atoms beyond Ne have that basis uncontracted, and SBKJC core potentials, after Huo and Kim (Chem. Phys. Lett. 319, 576). Ionisation from those cores is left out.", "on_G₀W₀'s_levels": "The same sum, on ωB97X-D3(BJ)'s orbitals in that basis, with their binding energies from PySCF's G₀W₀ (density-fitted, by analytic continuation), and with no level moved. Each estimates a band of the photoelectron spectrum, without spin–orbit coupling, though beyond about 20 eV a real band often breaks up into satellites. Levels that DFT puts deeper than 40 eV only keep DFT's energies, and are marked so. A level's make-up is Löwdin's, in the free atoms' orbitals. Each spin has levels of its own, which only roughly stand for the ion's multiplets.", "dipole_and_polarisability": "ωB97M-V without its VV10 term, in PySCF, with all electrons in x2c-TZVPPall and diffuse functions. The polarisability is the electronic part alone, from the dipole in small static fields."}, "checks_against_measurements": ["On 1 measured peak cross section of a transition metal's compound, BEB on Hartree–Fock's levels is off by 0.30 Å² (2.0%), but that is too few to judge. BEB on G₀W₀'s levels is off by 9.7%.", "The rates, and the cross sections away from the peak, aren't checked.", "On 23 measured first photoelectron bands of transition metals' compounds (mostly closed shells), G₀W₀ is off by a mean of 0.25 eV (2.6%) and at most 0.7 eV, which passes the limit of 5% that was set beforehand. Their deeper levels aren't checked.", "On 16 measured polarisabilities (of hydrides, halides, three metallocenes and OsO4), ωB97M-V is off by a mean of 0.31 Å³ (3.6%), which passes the limit of 6% that was set beforehand, as do its trends. It had no case like this one, so this counts as unchecked."], "vertical_ionisation_energy_eV": {"ωB97M-V": 6.1, "PBE0-D3(BJ)": 6.08, "r²SCAN-D4": 6.14, "B2GP-PLYP-D3(BJ)": 5.99}, "Hartree–Fock_orbitals_[binding_eV,kinetic_eV,electrons]": [[7.3, 24.3, 1, "moved to the ionisation energy"], [9.4, 37.0, 1], [9.7, 36.7, 2], [9.9, 13.2, 1], [9.9, 15.2, 2], [10.0, 17.7, 1], [10.0, 36.2, 1], [11.0, 17.4, 2], [12.8, 40.0, 4], [14.0, 33.9, 2], [14.3, 33.2, 2], [14.9, 27.4, 4], [16.5, 33.9, 4], [16.9, 26.4, 4], [17.0, 29.0, 2], [17.6, 28.0, 2], [22.6, 39.9, 4], [23.5, 11.0, 2], [26.0, 36.7, 4], [32.1, 47.2, 4], [43.4, 44.4, 1], [44.8, 42.7, 5], [81.1, 33.0, 2], [306.3, 436.0, 8], [422.8, 601.9, 4]], "BEB_cross_section_Å²": {"8 eV": 0.491, "10 eV": 1.06, "12 eV": 2.89, "15 eV": 5.88, "20 eV": 11.3, "30 eV": 18.7, "50 eV": 24.2, "70 eV": 25.0, "100 eV": 24.0, "200 eV": 18.6, "500 eV": 10.8, "1000 eV": 6.49}, "its_peak": {"eV": 68, "Å²": 25.1}, "BEB_rate_coefficient_for_Maxwellian_electrons_m³_per_s": {"kT = 2 eV": {"value": 1.8e-15, "with_the_methods'_highest_and_lowest_ionisation_energies": [1.8e-15, 1.9e-15]}, "kT = 3 eV": {"value": 9.5e-15, "with_the_methods'_highest_and_lowest_ionisation_energies": [9.4e-15, 9.7e-15]}, "kT = 5 eV": {"value": 4.6e-14, "with_the_methods'_highest_and_lowest_ionisation_energies": [4.6e-14, 4.7e-14]}, "kT = 10 eV": {"value": 2e-13, "with_the_methods'_highest_and_lowest_ionisation_energies": [2e-13, 2e-13]}}, "on_G₀W₀'s_levels": {"G₀W₀_levels_[binding_eV,kinetic_eV,electrons,make-up]": [[6.2, 24.0, 1, "67% Hf 5d, 30% Hf 6s"], [8.6, 39.4, 2, "68% N 2p"], [8.9, 39.2, 2, "60% N 2p"], [9.4, 15.5, 2, "90% I 5p"], [9.5, 13.3, 2, "90% I 5p"], [10.4, 19.7, 2, "76% I 5p"], [11.7, 40.1, 4, "38% N 2p, 21% C 2p"], [13.2, 34.1, 2, "52% C 2p, 32% H 1s"], [13.5, 33.3, 2, "51% C 2p, 33% H 1s"], [14.1, 28.1, 4, "59% C 2p, 38% H 1s"], [15.3, 35.1, 4, "47% C 2p, 29% N 2p"], [15.6, 27.6, 6, "51% C 2p, 25% H 1s"], [16.2, 28.0, 2, "46% C 2p, 22% H 1s"], [20.1, 41.0, 4, "32% H 1s, 22% C 2s"], [20.2, 10.9, 2, "90% I 5s"], [23.1, 37.9, 4, "48% C 2s, 31% H 1s"], [27.3, 47.8, 4, "42% N 2s, 26% C 2s"], [39.1, 44.0, 1, "100% Hf 5p"], [40.6, 42.8, 5, "97% Hf 5p", "DFT's"], [72.7, 33.5, 2, "97% Hf 5s", "DFT's"], [280.4, 435.5, 8, "99% C 1s", "DFT's"], [391.8, 601.4, 4, "100% N 1s", "DFT's"]], "BEB_cross_section_Å²": {"8 eV": 0.455, "10 eV": 1.52, "12 eV": 3.73, "15 eV": 7.34, "20 eV": 13.6, "30 eV": 21.8, "50 eV": 27.6, "70 eV": 28.3, "100 eV": 26.8, "200 eV": 20.6, "500 eV": 11.8, "1000 eV": 7.12}, "its_peak": {"eV": 66, "Å²": 28.3}, "BEB_rate_coefficient_for_Maxwellian_electrons_m³_per_s": {"kT = 2 eV": 2.2e-15, "kT = 3 eV": 1.2e-14, "kT = 5 eV": 5.6e-14, "kT = 10 eV": 2.4e-13}, "agreement": "Its first level, at 6.19 eV, is 1% above ωB97M-V's vertical ionisation energy. Its peak is 13% above that on Hartree–Fock's levels, and its rate at kT = 3 eV is 23% above theirs."}, "in_ωB97M-V": {"dipole_moment_D": 3.25, "mean_polarisability_Å³": 23.2}, "atoms_in_ωB97X-D3(BJ)_Å": "Hf 0.000 0.000 0.000; I -1.991 -1.002 1.567; C 0.460 2.469 1.581; N 0.840 1.795 0.349; C 1.778 2.557 -0.451; H 1.333 2.650 2.236; H -0.026 3.443 1.380; H -0.260 1.857 2.155; H 2.010 2.027 -1.388; H 1.363 3.545 -0.725; H 2.729 2.729 0.088; C -0.137 -2.115 -2.076; N 0.701 -1.036 -1.576; C 1.950 -0.899 -2.296; H -1.075 -2.180 -1.494; H -0.417 -1.959 -3.134; H 0.369 -3.096 -1.994; H 1.784 -0.650 -3.361; H 2.569 -0.102 -1.854; H 2.542 -1.833 -2.257", "run_times": ["ωB97X-D3(BJ) relaxations of a neutral species, with its vibrations, and its single points in four functionals and with spin–orbit coupling, and its ions at that structure, its Hartree–Fock orbitals and its dipole in small fields, in PySCF (20 atoms): 1,616 s on 16 vCPUs (AMD EPYC).", "ωB97X-D3(BJ) single points of a neutral and its cation, with the neutral's Hartree–Fock orbitals and G0W0 levels, in PySCF (20 atoms): 355 s on 16 vCPUs (Intel Xeon)."]}